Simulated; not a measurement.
{"formula": "EuSe", "space_group": "Fm-3m", "property": "the optical frequencies, with the atoms that move in each", "method": {"name": "lattice dynamics at Γ, starting from the crystal as relaxed in r²SCAN", "program": "our DFT code", "run_in": "r²SCAN", "as_run": ["Our DFT code calculated the vibrations at Γ from displacements in r²SCAN, for the relaxed crystal, in its magnetic order."], "in_general": "The harmonic frequencies at the zone centre of the primitive cell are calculated in the ground state's own method and magnetic order, for a metal or an insulator. They leave out the longitudinal shift, anharmonicity and the rest of the zone, so they can't show that a crystal is stable. Against 15 or more crystals' measurements, r²SCAN's and HSE06's highest frequency was typically 2 or 3% off, more if soft. Our DFT code gives the force constants, or VASP the forces on displaced atoms, from which our own scripts take them. The scripts impose the crystal's symmetry and the acoustic sum rule, and find the modes.", "caveats": ["The ground state's runs didn't search the filling of the open d or f shell, so a state of lower energy, perhaps with a gap, may have been missed."]}, "notes": ["Our DFT code calculated the vibrations at Γ from displacements in r²SCAN, for the relaxed crystal, in its magnetic order."], "values": {"lowest_optical_vibration_at_Γ_in_cm⁻¹": 134, "highest_vibration_at_Γ_without_the_longitudinal_shift_in_cm⁻¹": 134}, "structure": {"cell": {"a": 6.122}, "sites": [["Eu", "4a", 0, 0, 0], ["Se", "4b", 0.5, 0.5, 0.5]], "relaxed_in": "r²SCAN", "starting_structure": "a measured one from the Crystallography Open Database"}, "notes_on_the_results": {"notes": ["Optical vibrations at Γ in cm⁻¹: 134 (×3). Its kinetic energy is 66% Se and 34% Eu.", "Each element's frequency in cm⁻¹, if one of its atoms moved in every primitive cell, all in step, with the other atoms held, as a root mean square over sites and directions: Eu 78 and Se 109. The root mean square of all the frequencies at Γ, with the three acoustic ones as zero, is 95 cm⁻¹."]}, "run_times": {"this_calculation": ["Our DFT code, r²SCAN finite-difference Γ-point phonons with their ground state (2 atoms, 15×15×15 k-mesh, spin-polarised): 17 s on 16 vCPUs (Intel Xeon)."]}}